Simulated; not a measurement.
{"formula": "Ba2Mn2P2N", "space_group": "C2/m", "property": "relaxed structure and formation energy", "method": {"name": "r²SCAN", "program": "dft", "known_error": "On magnetic metals in our tests, it missed measured formation enthalpies by 0.08 eV per atom and volumes by 2% on average. Its competing phases and elements may have used any of our builds. Put on one zero, their energies agreed within 0.13 meV per atom in nine of ten, but about one magnetic run in fifty ended in another state."}, "notes": ["The hull is built from a list of measured and predicted phases of these elements, in the same method. Most of those were relaxed by a learned potential and then loosely by DFT, which in a few left the potential's cell as it was.", "In our tests the cohesive energies of 22 transition metals missed by 0.4 eV per atom on average, and a compound carries its elements' errors in proportion.", "The states at the Fermi level are averaged over about 0.1 eV.", "Our list of phases has no other structure of this formula, so none was compared.", "r²SCAN can give a metal moments that are too large, or that the real one lacks, and can choose the wrong order."], "values": {"formation_energy_eV_per_atom": -1.028, "energy_above_hull_meV_per_atom": 0, "cohesive_energy_eV_per_atom": 4.18, "band_gap_eV": 0.0, "states_at_fermi_level_per_eV_per_atom": 0.28, "unenhanced_sommerfeld_coefficient_mJ_per_K2_per_mol_of_atoms": 0.66, "density_g_per_cm3": 5.12, "volume_Å3_per_atom": 21.33, "magnetic_order": "antiferromagnetic", "kind_of_order_is_decided_in_this_method": true, "net_moment_μB_per_formula_unit": 0.0, "dimensions_of_bonding": 3, "is_polar": false, "nearest_neighbours_Å": {"Mn–N": 1.9, "Mn–P": 2.41, "Ba–N": 2.86}, "neighbours": {"Ba": "2 N at 2.86 Å (89° apart), 5 P (1 at 3.20, 2 at 3.36 and 2 at 3.49 Å) and 4 Mn (2 at 3.36 and 2 at 3.50 Å) [1 more P at 4.05 Å]", "Mn": "1 N at 1.90 Å, 3 P (2 at 2.41 and 1 at 2.46 Å) and 2 Mn at 3.07 Å [MnNP₃ tetrahedron, angles 102 to 114°]", "P": "3 Mn (2 at 2.41 and 1 at 2.46 Å) and 5 Ba (1 at 3.20, 2 at 3.36 and 2 at 3.49 Å)", "N": "2 Mn at 1.90 Å (180° apart) and 4 Ba at 2.86 Å"}, "shortest_distances_of_other_pairs_Å": {"Ba–Ba": 3.74}, "lowest_mixture_of_other_formulas": [{"formula": "BaMn2P2", "space_group": "I4/mmm", "share_of_atoms": 0.536, "formation_energy_eV_per_atom": -1.051, "structure_is_from": "the Materials Project"}, {"formula": "BaMnN2", "space_group": "Cmce", "share_of_atoms": 0.286, "formation_energy_eV_per_atom": -0.817, "structure_is_from": "the Materials Project"}, {"formula": "Ba3P2", "space_group": "I-42d", "share_of_atoms": 0.179, "formation_energy_eV_per_atom": -1.243, "structure_is_from": "the Materials Project"}], "energy_above_that_mixture_meV_per_atom": -10}, "structure": {"cell": {"a": 11.709, "b": 3.996, "c": 7.532, "beta": 122.07}, "sites": [["Ba", "4i", 0.4461, 0, 0.6933], ["Mn", "4i", 0.1809, 0, 0.0683], ["P", "4i", 0.1953, 0, 0.7544], ["N", "2a", 0, 0, 0]], "relaxed_in": "r²SCAN", "before_relaxation": {"source": "a guess, made by putting other elements into a known structure and scaling its cell", "space_group": "C2/m", "cell": {"a": 11.316, "b": 3.986, "c": 7.34, "beta": 123.33}, "sites": [["Ba", "4i", 0.4409, 0, 0.6875], ["Mn", "4i", 0.1838, 0, 0.0663], ["P", "4i", 0.1962, 0, 0.7587], ["N", "2a", 0, 0, 0]]}}, "notes_on_the_results": {"notes": ["DFT reaches this structure both by itself and after a learned potential has taken the relaxation's first steps. No distortion of lower symmetry was looked for, except any that an order of spins or orbitals brings, so the crystal may be unstable against one.", "Through its 5 P and 2 N, Ba shares faces with 3 Ba, edges with 5 Ba and 6 Mn, and corners with 6 Ba and 7 Mn. Through its 3 P and 1 N, Mn shares edges with 6 Ba and 2 Mn, and corners with 7 Ba and 3 Mn (Mn–N/P–Mn 112 to 180°).", "The formation energy is relative to bcc Ba, antiferromagnetic δ-Mn (lower in r²SCAN than its usual form), black P (measured enthalpies usually start from red P or else from white P, which lies higher) and N₂ molecules.", "Its electrons could fill whole bands, but these overlap the next by at least 0.82 eV."]}, "run_times": {"relaxation_and_ground_state": ["The learned potential PET-OMat, first guess at the structure, which DFT may not use (7 atoms): 9 s on 4 vCPUs (AMD EPYC).", "r²SCAN single point, 2 runs (7 atoms, 72 k-points, spin-polarised): 12 s each on 4 vCPUs (AMD EPYC).", "r²SCAN single point, 19 runs (spin-polarised): from 7 s (14 atoms, 180 k-points, light settings) to 24 s (14 atoms, 405 k-points) on 16 vCPUs (AMD EPYC), summing to 3.7 min.", "r²SCAN relaxation, 6 runs (spin-polarised): from 8 s (7 atoms, 108 k-points, 2 steps) to 21 s (14 atoms, 120 k-points, 6 steps) on 16 vCPUs (AMD EPYC), summing to 90 s.", "r²SCAN single point with band energies (14 atoms, 405 k-points, bands at 225 k-points, spin-polarised): 51 s on 16 vCPUs (AMD EPYC).", "Together these used 99 vCPU-minutes."]}}